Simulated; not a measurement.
{"formula": "BaSrCu2S2F2", "space_group": "P4mm", "property": "Seebeck coefficient against doping and temperature", "of": {"carriers": "electrons"}, "method": {"name": "Boltzmann equation at a constant relaxation time, on r²SCAN's bands with spin–orbit coupling", "program": "The DFT code and BoltzTraP2 26.3.1", "known_error": "In our only tests with gaps over 1 eV in r²SCAN, on three oxides and TiCoSb, whose gaps reach 2.2 eV, it fell short of all 14 measured coefficients, typically by a third. Our checks add no k-points between the lines that a note describes, so a value can occasionally be off by several times what they show, above all where many bands cross near an edge, as in a supercell."}, "notes": ["Each mass is that of one parabolic band with as many electrons and the same conductivity or Seebeck coefficient.", "The values without an axis are for grains of all orientations side by side.", "While one sign of carrier conducts, the coefficient depends on how the relaxation time changes with energy, and not on its length. The second set of values has scattering in proportion to the density of states, which in doped crystals missed measurements by more, nearly always falling short, and sometimes had the wrong sign.", "The highest power factor is sought among the dopings of 10¹⁷ to 10²¹ per cm³ that give the coefficient the carriers' own sign, and leave the Fermi level within 0.5 eV of the gap.", "Doping only moves the Fermi level in the static crystal's bands, which is crude at 10²¹ per cm³. Phonon drag and polarons are left out, and whether the crystal can be so doped or so heated isn't calculated.", "The remaining notes are on the crystal's structure and ground state.", "r²SCAN puts Cu's and Ag's filled d levels too high, so such a compound's gap is typically 0.6 to 1.1 eV too narrow, and can close."], "structure": {"cell": {"a": 4.012, "c": 8.879}, "sites": [["Ba", "1a", 0, 0, 0], ["Sr", "1b", 0.5, 0.5, 0.3485], ["Cu", "2c", 0.5, 0, 0.6664], ["S", "1a", 0, 0, 0.5169], ["S", "1b", 0.5, 0.5, 0.8195], ["F", "2c", 0.5, 0, 0.1887]], "relaxed_in": "r²SCAN", "starting_structure": "a calculated one from the Open Quantum Materials Database"}, "values": {"net_doping_per_cm3": [1e+18, 1e+19, 1e+20, 1e+21], "seebeck_coefficient_microvolt_per_K": {"300 K": [-477, -283, -115, -21], "600 K": [-566, -369, -180, -44], "900 K": [-614, -416, -222, -69]}, "seebeck_coefficient_with_scattering_by_density_of_states_microvolt_per_K": {"300 K": [-421, -230, -86, -5], "600 K": [-521, -325, -146, -12], "900 K": [-571, -374, -184, -22]}, "seebeck_coefficient_by_axis_microvolt_per_K": {"a": {"300 K": [-477, -283, -114, -21], "600 K": [-565, -368, -178, -44], "900 K": [-612, -414, -221, -70]}, "c": {"300 K": [-475, -284, -141, -23], "600 K": [-596, -400, -214, -40], "900 K": [-645, -447, -251, -56]}}, "conductivity_over_relaxation_time_1e18_per_ohm_m_s": {"300 K": [0.053, 0.53, 5.2, 42], "600 K": [0.051, 0.51, 5.1, 41], "900 K": [0.05, 0.49, 4.9, 40]}, "conductivity_over_relaxation_time_by_axis_1e18_per_ohm_m_s": {"a": {"300 K": [0.076, 0.76, 7.5, 58], "600 K": [0.074, 0.74, 7.2, 57], "900 K": [0.07, 0.7, 6.9, 55]}, "c": {"300 K": [0.0064, 0.063, 0.63, 10], "600 K": [0.007, 0.071, 0.76, 9.5], "900 K": [0.0079, 0.079, 0.83, 8.6]}}, "undoped_seebeck_coefficient_microvolt_per_K": {"900 K": -638}, "undoped_seebeck_coefficient_with_scattering_by_density_of_states_microvolt_per_K": {"900 K": -1079}, "undoped_seebeck_coefficient_by_axis_microvolt_per_K": {"a": {"900 K": -612}, "c": {"900 K": -1250}}, "undoped_conductivity_over_relaxation_time_1e18_per_ohm_m_s": {"900 K": 4.4e-05}, "undoped_conductivity_over_relaxation_time_by_axis_1e18_per_ohm_m_s": {"a": {"900 K": 6.4e-05}, "c": {"900 K": 5.4e-06}}, "undoped_carriers_of_each_sign_per_cm3": {"900 K": 690000000000000.0}, "fermi_level_above_the_conduction_band_bottom_eV": {"300 K": [-0.08, -0.01, 0.08, 0.4], "600 K": [-0.21, -0.09, 0.06, 0.4], "900 K": [-0.36, -0.18, 0.02, 0.38]}, "conductivity_mass_in_electron_masses": {"300 K": [0.53, 0.53, 0.54, 0.67], "600 K": [0.55, 0.55, 0.56, 0.68], "900 K": [0.57, 0.57, 0.58, 0.71]}, "seebeck_mass_in_electron_masses": {"300 K": [0.88, 0.89, 0.92, 0.71], "600 K": [0.88, 0.88, 0.87, 0.74], "900 K": [0.85, 0.85, 0.83, 0.79]}, "highest_power_factor_over_relaxation_time_1e10_W_per_m_K2_s": {"300 K": 7.0, "600 K": 17, "900 K": 27}, "doping_at_that_power_factor_per_cm3": {"300 K": 8e+19, "600 K": 1e+20, "900 K": 2e+20}, "seebeck_coefficient_at_that_power_factor_microvolt_per_K": {"300 K": -130, "600 K": -154, "900 K": -159}, "gap_of_these_bands_eV": 2.01}, "ground_state": {"method": "r²SCAN", "program": "dft", "energy_above_hull_meV_per_atom": 8, "magnetic_order": "none"}, "notes_on_the_results": {"notes": ["The bands have a gap of 2.01 eV, against a gap of 2.02 eV without spin–orbit coupling.", "Within 0.3 eV of their bottom, the conduction bands have minima at Γ (one valley) and at Γ (one valley, 0.07 eV higher).", "The sums count the calculated bands' states within 1.2 eV of the band edges, with BoltzTraP2's limit on the Fermi function's argument (fd._FD_XMAX) set to 60. For the second set, our script finds the mean squared velocity at each energy in bins of 0.005 meV, on up to eight randomly shifted k-meshes.", "BoltzTraP2 interpolated the bands from 263 k-points that symmetry leaves distinct, and misses further points near the edges by about 1 meV. The crystal's lattice planes lie up to 8.9 Å apart, so each k-point near a band edge was put on a line of 12 across the zone, at right angles to those planes. As a check, the sums were repeated with lines of half as many, and with a Fourier series that is smoother from one line to the next, each time with other random shifts. That changes the given tables of Seebeck coefficients and conductivities by 1% or less, with a coefficient's size taken as at least 86 μV/K and at most 500.", "The undoped values hang on the gap, and the coefficient above all on the assumption that electrons and holes have the same relaxation time. At 900 K they hold only for a perfect crystal, since a real one's defects can outnumber so few carriers. At 300 and 600 K so few carriers cross the gap that they aren't given."]}, "run_times": {"this_property": ["r²SCAN+SOC single point with band energies, 3 runs (8 atoms, 64 k-points): from 9 s (bands at 40 k-points) to 17 s (bands at 64 k-points) on 16 vCPUs (AMD EPYC), summing to 36 s.", "r²SCAN+SOC single point with band energies (8 atoms, 64 k-points, bands at 125 k-points): 2.7 min on 4 vCPUs (Intel Xeon).", "BoltzTraP2, band interpolation and Boltzmann transport, 3 runs (8 atoms, 16 bands): from 20 s (263 irreducible k-points) to 34 s (183 irreducible k-points) on 4 vCPUs (AMD EPYC), summing to 81 s.", "BoltzTraP2, band interpolation and search for valleys (8 atoms, 16 bands, 144 irreducible k-points): 3 s on 4 vCPUs (AMD EPYC).", "Together these used 26 vCPU-minutes."]}}